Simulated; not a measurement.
{"formula": "W", "space_group": "Im-3m", "property": "sound speeds, the Debye temperature, and rough estimates of the thermal conductivity", "method": {"name": "Christoffel's equation for sound, starting from the crystal as relaxed in MS2", "program": "VASP 6.6.1", "run_in": "MS2", "by_quantity": ["Debye temperature, longitudinal speed of sound, transverse speed of sound: MS2, from the elastic constants"], "in_general": "The elastic constants, from strained cells in the ground state's own method, give the speeds and the Debye temperature. Cahill's model gives the conductivity of a glass, and Slack's formula a rough one for the crystal, with no scattering calculated and the anharmonicity guessed from Poisson's ratio. In our test on 51 measured crystals, with r²SCAN's elastic constants, Slack's was typically off by a factor of 2.6, either way. The ground state's own program gives the stresses. Our own scripts fit the elastic constants to them, and apply the published formulas."}, "structure": {"cell": {"a": 3.148}, "sites": [["W", "2a", 0, 0, 0]], "relaxed_in": "MS2", "starting_structure": "a measured one from the Crystallography Open Database"}, "values": {"longitudinal_sound_speed_of_a_polycrystal_in_km/s": 5.3, "shear_sound_speed_of_a_polycrystal_in_km/s": 2.88, "Debye_mean_of_the_sound_speeds_in_km/s": 3.21, "highest_sound_speed_in_any_direction_in_km/s": 5.38, "lowest_sound_speed_in_any_direction_in_km/s": 2.81, "acoustic_impedance_of_a_polycrystal_in_MRayl": 103.7, "Debye_temperature_from_the_elastic_constants_in_K": 383, "least_lattice_thermal_conductivity_at_300_K_by_Cahill's_model_in_W/(m_K)": 0.88, "lattice_thermal_conductivity_at_300_K_by_Slack's_formula_in_W/(m_K)": null}, "notes_on_the_results": {"notes": ["Sound, from the elastic constants by VASP's MS2: in a polycrystal 5.30 km/s lengthwise and 2.88 in shear, from a bulk modulus of 333 GPa, a shear modulus of 162 GPa and a density of 19.56 g/cm³. Its acoustic impedance is 103.7 MRayl.", "The three waves' speeds in km/s are 5.38, 2.81 and 2.81 along a. Over all directions they range from 2.81 to 5.38.", "Debye temperature: 383 K, from a mean speed of 3.21 km/s, which is over the single crystal's directions and weights the slowest waves most.", "Cahill's model gives 0.88 W/(m K) at 300 K for the conductivity that its lattice would have as a glass, which is roughly the least that it could have.", "In MS2 it is a metal, whose electrons carry and scatter heat, so Slack's estimate is left out."]}, "run_times": {"this_calculation": ["The learned potential PET-OMat, finite-difference Hessian to precondition DFT's relaxation, 2 runs (1 atom): 1 s each on 4 vCPUs (Intel Xeon).", "VASP, MS2 relaxation in a fixed cell for the elastic constants, 2 runs (1 atom, 30×30×30 k-mesh, 1 step): 2.0 to 2.4 min each on 16 vCPUs (Intel Xeon).", "Together these used 70 vCPU-minutes."]}}